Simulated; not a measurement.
{"formula": "Zr6FeAl2", "space_group": "P-62m", "property": "electron–phonon coupling and superconductivity", "method": {"name": "An attempt at harmonic phonons and their coupling to the electrons by linear response in r²SCAN, without spin–orbit coupling, and then at the isotropic Eliashberg equations, with an assumed μ* of 0.13, the conventional value (arXiv:cond-mat/9604124), which we take at the phonons' root mean square energy", "program": "dft", "known_error": "In our tests on 39 superconductors it gave 0.3 to 5.5 times the measured transition temperature, and typically 1.3 times, on 20 its λ was typically 1.5 times the value inferred from experiment, and a few metals that hardly superconduct, or don't, got transitions of up to 12 K."}, "notes": ["The remaining notes are on the crystal's structure and ground state.", "r²SCAN puts the magnetic metals Cr, Fe and Co too low in energy beside many of their compounds, so one that has been made can seem unstable, most of all where that element is among its competing phases.", "A non-collinear magnetic order, of which none was calculated, may be lower.", "r²SCAN can give a metal moments that are too large, or that the real one lacks, and can choose the wrong order."], "caution": "Some of these results are doubtful; see the notes after them.", "structure": {"cell": {"a": 7.952, "c": 3.332}, "sites": [["Zr", "3f", 0.3975, 0, 0], ["Zr", "3g", 0.7493, 0, 0.5], ["Fe", "1a", 0, 0, 0], ["Al", "2d", "1/3", "2/3", 0.5]], "relaxed_in": "r²SCAN", "starting_structure": "a measured one from the Crystallography Open Database"}, "values": {"electron_phonon_coupling_lambda": null, "superconducting_temperature_K": null}, "ground_state": {"method": "r²SCAN", "program": "dft", "energy_above_hull_meV_per_atom": 40, "magnetic_order": "antiferromagnetic"}, "notes_on_the_results": {"notes": ["No value is given. The ground state has moments, which a run in PBEsol didn't keep, and this calculation is of the crystal without them.", "The run's numbers follow all the same. They may be far off.", "The DFT code relaxed the crystal again in r²SCAN, where its volume is 0.6% smaller. Linear response gave its harmonic phonons and their coupling to the electrons, on a mesh that stands for a supercell 13 Å wide. The electrons' smearing of 0.4 eV, with which the phonons were calculated, can hide a weak charge-density wave. For the sums over the Fermi surface, the phonons and their coupling were interpolated onto a much denser mesh.", "Coupling: λ = 1.00, with 1.26 states per eV per atom at r²SCAN's Fermi level. The density of states is averaged over much less than 0.1 eV, and a mean over that range differs from it. The phonons that couple have a logarithmic mean of 14.7 meV and a root mean square of 16.9 meV, so λ⟨ω²⟩ = 285 meV². That product goes inversely as the mass of the atoms that move, so it weighs light atoms most, and compares the strength of scattering only between crystals of like masses. The highest phonon is 37.8 meV.", "Phonons under 14.4 meV give half of λ. By wavevector, the 41% of the zone that couples most strongly gives half. The three lowest of the 27 branches give 28%. By the atoms that move, Zr gives 0.79, Fe gives 0.13 and Al gives 0.08.", "Transition: the isotropic Eliashberg equations give 10.2 K with an assumed repulsion of μ* = 0.13 at the phonons' root mean square energy, 12.2 K with 0.10 and 8.3 K with 0.16. McMillan's formula gives 10.3 K, and Allen and Dynes's 10.8 K.", "The anisotropic equations, which let the gap vary over the Fermi surface as it can in a clean crystal, and follow the density of states away from the Fermi level, give 10.8 K. At a quarter of that temperature, the middle 90% of the states at the Fermi level have gaps of 1.15 to 2.13 meV, a spread of 56% of their mean.", "The coupling makes the electrons 1 + λ = 2.00 times as heavy, and with that their heat capacity over the temperature is γ = 53.41 mJ/(mol K²) per formula unit. The bands alone give a plasma energy of E = 3.5 eV and a Fermi speed of v = 0.27 × 10⁶ m/s, in the mean over directions. Without defects, the London penetration depth is then ħc√(1 + λ)/E = 81 nm. Mitrović's fit gives a superconducting gap of Δ = 1.69 meV for the isotropic transition, and so a coherence length of ħv/(πΔ(1 + λ)) = 16.8 nm.", "With an eighth of the points on the mesh for the Fermi surface, λ comes out within 1%, and the transition within 0.1 K. The density of states on the mesh for the Fermi surface is 4% above the converged one, so λ is probably about as much too high. The figure that is given for the states at the Fermi level is the converged one, and not the mesh's. The phonons' own mesh wasn't refined.", "The Fermi level lies on a narrow peak, where the density of states is 26% above its mean over about 0.2 eV either way. The smeared phonons don't feel that peak, and scattering would wash it out, so λ may be too high. Spin fluctuations are left out, and if they are strong here they would lower the transition, or remove it."]}, "run_times": {"this_property": ["r²SCAN single point, 2 runs (9 atoms): 11 s (63 k-points) and 20 s (735 k-points) on 4 vCPUs (AMD EPYC).", "r²SCAN relaxation (9 atoms, 275 k-points, 5 steps): 31 s on 4 vCPUs (AMD EPYC).", "r²SCAN DFPT electron–phonon coupling with its ground state, Boltzmann resistivity and Eliashberg equations (9 atoms, 432 k-points, 16-point q-mesh, 5,488-point fine k- and q-mesh): 10 min on 60 vCPUs (Intel Xeon).", "Together these used 10 vCPU-hours."]}}